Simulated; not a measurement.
{"formula": "RhSbS", "space_group": "P2_13", "property": "second-order optical susceptibility", "method": {"name": "r²SCAN perturbation theory to third order, for the electrons at low frequency with the ions held", "program": "Our DFT code, with our own scripts for the figures over directions", "known_error": "In our tests on CdTe, ZnGeP₂, GaAs and ZnO, whose gaps in r²SCAN are under 1.5 eV, the largest entries were 1.2, 1.2, 1.35 and 3.2 times those measured with infrared light (ZnO's by Zu et al., arXiv:2304.14532), and a smaller entry was far rougher."}, "notes": ["The response has local fields but no excitons, and keeps r²SCAN's own gap, which is about 1.3 eV on its k-mesh, though a mesh can miss the band edges.", "d is half of χ⁽²⁾, in Voigt's notation with x, y and z along a, b and c. Symmetry, and Kleinman's at low frequency, gives the entries that aren't listed, and all change sign in the inverted crystal.", "A powder's d is Kurtz and Perry's root mean square over orientations, which ignores phase matching. The largest d is a size, without its sign.", "A direction in square brackets is a lattice vector's.", "The values leave out spin–orbit coupling."], "caution": "The crystal's structure or ground state is in some doubt; see the notes after the results.", "structure": {"cell": {"a": 6.07}, "sites": [["Rh", "4a", 0.261, 0.261, 0.261], ["Sb", "4a", 0.6296, 0.6296, 0.6296], ["S", "4a", 0.8674, 0.8674, 0.8674]], "relaxed_in": "r²SCAN", "starting_structure": "a calculated one from the Materials Project"}, "values": {"powder_d_pm_per_V": 28.4, "largest_d_with_pump_and_harmonic_polarised_alike_pm_per_V": 38.8, "light_polarised_for_that_d": "along [111]", "d_pm_per_V": {"d14": -33.6}, "refractive_index": 4.199, "miller_ratio_pm_per_V": 0.006}, "ground_state": {"method": "r²SCAN", "program": "our DFT code", "energy_above_hull_meV_per_atom": 0, "magnetic_order": "none"}, "notes_on_the_results": {"notes": ["Miller's ratio is the powder's d over the cube of the mean linear susceptibility. The run bounds its own numerical error at 0.04 pm/V in an entry of d.", "The remaining notes are on the crystal's structure and ground state.", "Only estimates put some other structures of this formula higher, so one may still be lower. They rest partly on a stored DFT result in VASP's r²SCAN+D3, shifted by a fit to the scale of our DFT code's r²SCAN, and partly on a structure that a learned potential relaxed, and DFT didn't.", "Without spin–orbit coupling, a narrow gap in r²SCAN of a compound of Sb, Te, Hg or Tl can be too wide as well as too narrow."]}, "run_times": {"this_property": ["Our DFT code, r²SCAN DFPT Raman tensors and χ⁽²⁾ with their ground state (12 atoms, 4×4×4 k-mesh, further k-points of its own for the field's response): 2.3 min on 16 vCPUs (AMD EPYC)."]}}